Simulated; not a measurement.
{"material": "amorphous SiO₂/largely crystalline HfO₂ with an oxide layer of 75% Zr and 25% La", "family": "dipole layers between amorphous silica and largely crystalline hafnia", "design": {"dopant": "La", "codopant": "Zr", "share": 75}, "added_cations_1e14_per_cm2": {"La": 1.81, "Zr": 5.44}, "method": "Learned potentials made this structure. NEP89 quenched the two films, and PET-MAD relaxed them, and then, with every mass set to 25 u, melted the middle of the stack at 5000 K, held it at 3200 K for 4.5 ps, cooled it to 1400 K in 9 ps and then to 100 K, and relaxed it. r²SCAN at 500 eV (PAW, Γ point, dipole correction) then relaxed it for up to 12 steps, towards 0.12 eV/Å. Atoms tagged 0 stayed where the potentials put them, and those tagged 2 moved as one body. The undoped stacks' and crystalline oxides' values were calculated beforehand in the DFT code, with the same PAW files. A threshold shift is the vacuum step of a blank, which is the same stack with a layer of HfO₂, less this stack's.", "check_against_measurements": "This method missed its check: for six elements, differences between mean shifts were 0.32 V off, where 0.25 was allowed and predicting no change gives 0.44. That supports a large change's direction, and not its size. The other quantities are unchecked. No measured shift was compared for Zr.", "limits": "There is no silicon channel, gate metal or fixed charge, and the layer was put at the interface by hand. The potentials have no explicit long-range electrostatics. PET-MAD's energies favour large dipoles more than r²SCAN's do, so it probably exaggerates differences between layers. The slab's free faces can set its gap. The melt's height is fixed by an assumed volume for each oxide, which the added thickness mostly repeats.", "note": "This is one small glass. Its step scatters from glass to glass by 0.6 to 1.2 V, depending on the layer, so only the mean of many is a prediction. A state's shares are as the DFT code divides it among the atoms, and another division would give other shares.", "zero_of_the_shifts": "The blank only adds HfO₂ to HfO₂, which should shift nothing, yet its vacuum step lies 0.26 ± 0.05 V from that of the stack with no layer, for an unknown cause. So the zero of these shifts is unsure by about that much, and those from the blank were mostly more negative than the measured ones. This layer's mean shift is negative from the blank and positive from the stack with no layer, so the calculation doesn't show which way it moves a threshold.", "threshold_shift_of_all_cells_V": {"mean": -0.254, "standard_error": 0.067, "cells": 128, "mean_from_the_stack_with_no_layer": 0.01}, "r2SCAN": {"vacuum_step_hafnia_less_silica_eV": -1.45, "slab_gap_eV": 4.2, "highest_filled_state_shares": {"Si": 0.0, "O": 0.96, "Hf": 0.04, "La": 0.0, "Zr": 0.0}, "lowest_empty_state_shares": {"Si": 0.0, "O": 0.35, "Hf": 0.15, "La": 0.05, "Zr": 0.44}, "threshold_shift_V": -0.855, "largest_force_left_eV_per_angstrom": 0.073, "dopants": {"La": {"effective_coordination_number": 4.77, "oxygen_bond_angstrom": 2.42, "share_of_its_oxygens_on_Si": 0.44, "share_of_its_oxygens_on_Hf": 0.44}, "Zr": {"effective_coordination_number": 5.6, "oxygen_bond_angstrom": 2.104, "share_of_its_oxygens_on_Si": 0.31, "share_of_its_oxygens_on_Hf": 0.58}}, "Si_O_Si_bridges": 43, "oxygens_on_one_Si": 10, "O_O_bonds": 0}, "structure_from_the_learned_potentials": {"cell_angstrom": [10.5, 10.5, 29.0], "elements": "Si O Si Si Si O O Si O O Si O O O O O Si O Si O O O O Si O Si Si O O O O Si O O O Si Si Si O O O Si Si Si Si O Si O O O O O O Si O O Si O O O O O O O O O Si O O Si O O Hf Hf O O O O Hf O Hf O O O O O O O Hf O O O O Hf Hf O O O Hf Hf O O Hf Hf O O O Hf O O O O O O O Hf Hf O Hf O O O O O O O O Hf O Hf O Hf Hf O O Hf O Hf O Hf O Hf Hf O O O La O O Zr O Zr O Zr O Zr Zr Zr O O O La O O O O O", "tags": "00010100000110000111010101100011010000111011011010101100001101001110101121222121112211121121222212212221221122112221221111221112121121122122111111111111111111111111111", "positions_angstrom": [[4.517, 4.554, 6.036], [3.075, 4.313, 6.729], [4.161, 9.939, 6.053], [7.6, 9.046, 14.633], [8.043, 7.101, 6.119], [4.099, 9.149, 12.351], [4.951, 3.144, 5.379], [3.866, 0.668, 8.534], [1.1, 3.578, 8.396], [8.564, 9.489, 8.484], [5.426, 1.963, 6.396], [9.572, 9.116, 11.104], [8.829, 7.885, 18.181], [9.339, 2.092, 8.124], [1.422, 2.11, 6.289], [8.844, 5.83, 5.522], [1.598, 0.598, 6.869], [7.353, 7.984, 15.878], [4.169, 0.194, 11.72], [7.13, 2.794, 16.739], [9.036, 8.365, 6.181], [7.55, 5.471, 11.014], [6.899, 2.22, 6.962], [0.511, 6.009, 13.587], [2.257, 0.732, 8.348], [6.602, 6.748, 10.692], [8.303, 9.387, 10.092], [7.51, 6.721, 7.616], [4.508, 1.939, 7.75], [8.569, 0.456, 6.227], [1.958, 6.088, 14.306], [9.946, 8.778, 12.662], [5.689, 4.797, 7.143], [5.709, 7.121, 11.977], [2.621, 10.382, 5.834], [6.006, 6.187, 7.915], [9.541, 4.578, 6.238], [8.461, 1.982, 6.743], [7.526, 0.231, 10.556], [5.675, 6.201, 9.483], [1.449, 1.712, 14.469], [9.264, 9.726, 7.017], [7.327, 4.172, 11.95], [5.173, 8.153, 13.097], [1.624, 3.633, 6.843], [2.792, 0.82, 12.298], [1.956, 2.045, 12.948], [5.227, 0.574, 5.581], [5.661, 7.85, 18.284], [0.638, 4.596, 5.978], [2.852, 3.346, 12.851], [5.017, 7.252, 7.194], [3.609, 2.959, 16.307], [7.093, 1.227, 11.784], [9.304, 4.631, 7.871], [4.519, 5.859, 5.045], [5.155, 7.275, 5.568], [0.322, 10.137, 7.062], [8.61, 8.396, 13.533], [5.56, 0.838, 12.222], [6.736, 7.377, 5.184], [0.232, 9.954, 13.422], [4.384, 8.617, 5.146], [4.37, 9.854, 7.693], [0.419, 7.481, 12.839], [9.818, 3.616, 10.331], [10.189, 3.66, 11.902], [8.979, 3.137, 5.721], [4.6, 7.189, 14.281], [10.008, 3.449, 8.756], [3.758, 0.076, 19.968], [0.53, 4.941, 12.368], [3.716, 2.918, 22.435], [1.925, 6.608, 19.775], [8.96, 1.507, 21.95], [3.719, 1.546, 23.909], [1.969, 4.036, 22.133], [7.199, 0.179, 20.1], [0.218, 2.921, 22.43], [7.096, 2.689, 20.204], [5.371, 1.333, 19.857], [0.194, 5.36, 20.124], [5.465, 1.507, 21.949], [3.714, 6.805, 23.88], [2.208, 0.012, 18.004], [0.169, 7.866, 20.274], [0.129, 7.986, 16.295], [1.972, 9.292, 22.121], [5.546, 6.471, 19.839], [1.83, 5.189, 18.169], [7.217, 4.366, 23.953], [3.964, 5.508, 16.33], [3.714, 4.363, 23.955], [0.22, 8.176, 22.401], [5.465, 5.514, 23.519], [8.965, 4.033, 22.138], [3.922, 8.285, 16.572], [3.723, 9.602, 23.939], [8.97, 0.251, 23.527], [0.2, 9.428, 17.892], [5.465, 4.034, 22.143], [0.219, 4.366, 23.948], [7.22, 8.172, 22.405], [3.704, 4.321, 17.973], [0.216, 6.806, 23.873], [5.462, 6.761, 21.927], [3.66, 2.59, 20.323], [9.052, 6.63, 19.814], [5.474, 9.29, 22.124], [1.969, 6.765, 21.923], [1.903, 8.081, 18.392], [6.206, 9.163, 13.826], [7.214, 1.548, 23.91], [0.221, 9.603, 23.939], [0.219, 1.547, 23.9], [9.05, 1.229, 19.814], [3.721, 8.173, 22.403], [7.214, 6.806, 23.882], [9.028, 6.672, 16.348], [3.792, 7.905, 20.185], [7.253, 5.461, 15.89], [5.208, 2.715, 18.312], [8.961, 6.762, 21.924], [7.224, 9.603, 23.944], [9.263, 5.322, 17.909], [3.762, 5.436, 19.764], [0.298, 0.15, 19.72], [1.968, 5.514, 23.512], [1.785, 2.584, 18.155], [7.214, 2.92, 22.436], [0.323, 2.64, 20.326], [7.241, 9.301, 18.662], [8.967, 5.514, 23.514], [5.65, 5.275, 18.076], [7.354, 5.413, 19.916], [5.472, 0.252, 23.528], [1.973, 1.509, 21.948], [0.25, 3.957, 18.719], [8.969, 9.291, 22.122], [1.972, 0.252, 23.525], [9.325, 2.768, 15.126], [2.044, 1.296, 19.824], [3.716, 9.102, 18.477], [8.856, 10.414, 18.19], [7.254, 7.965, 20.273], [9.071, 2.781, 18.517], [4.126, 4.533, 14.139], [7.378, 8.074, 10.267], [9.818, 5.827, 14.683], [2.136, 1.377, 16.374], [8.197, 1.139, 12.954], [9.683, 0.958, 14.475], [8.765, 3.848, 12.687], [7.566, 3.684, 14.933], [0.364, 0.208, 16.281], [5.408, 6.876, 16.407], [5.293, 1.722, 16.375], [7.218, 3.817, 18.506], [5.591, 0.029, 18.036], [8.147, 10.386, 15.306], [6.426, 4.563, 13.221], [2.191, 8.274, 15.013], [4.174, 0.382, 10.099], [5.764, 2.627, 14.689], [3.765, 0.434, 15.816], [6.942, 2.779, 11.214], [0.464, 2.28, 12.261]]}, "structure_after_r2SCAN": {"cell_angstrom": [10.5, 10.5, 29.0], "elements": "Si O Si Si Si O O Si O O Si O O O O O Si O Si O O O O Si O Si Si O O O O Si O O O Si Si Si O O O Si Si Si Si O Si O O O O O O Si O O Si O O O O O O O O O Si O O Si O O Hf Hf O O O O Hf O Hf O O O O O O O Hf O O O O Hf Hf O O O Hf Hf O O Hf Hf O O O Hf O O O O O O O Hf Hf O Hf O O O O O O O O Hf O Hf O Hf Hf O O Hf O Hf O Hf O Hf Hf O O O La O O Zr O Zr O Zr O Zr Zr Zr O O O La O O O O O", "tags": "00010100000110000111010101100011010000111011011010101100001101001110101121222121112211121121222212212221221122112221221111221112121121122122111111111111111111111111111", "positions_angstrom": [[4.517, 4.554, 6.036], [3.075, 4.313, 6.729], [4.161, 9.939, 6.053], [7.674, 9.122, 14.485], [8.043, 7.101, 6.119], [4.142, 9.198, 12.278], [4.951, 3.144, 5.379], [3.866, 0.668, 8.534], [1.1, 3.578, 8.396], [8.564, 9.489, 8.484], [5.426, 1.963, 6.396], [9.628, 9.216, 11.024], [8.902, 8.058, 17.992], [9.339, 2.092, 8.124], [1.422, 2.11, 6.289], [8.844, 5.83, 5.522], [1.598, 0.598, 6.869], [7.4, 8.037, 15.694], [4.201, 0.251, 11.692], [7.25, 2.874, 16.598], [9.036, 8.365, 6.181], [7.624, 5.512, 10.926], [6.899, 2.22, 6.962], [0.592, 6.095, 13.444], [2.257, 0.732, 8.348], [6.644, 6.773, 10.646], [8.312, 9.432, 10.08], [7.51, 6.721, 7.616], [4.508, 1.939, 7.75], [8.569, 0.456, 6.227], [2.047, 6.166, 14.14], [10.036, 8.855, 12.561], [5.689, 4.797, 7.143], [5.728, 7.132, 11.914], [2.621, 10.382, 5.834], [6.006, 6.187, 7.915], [9.541, 4.578, 6.238], [8.461, 1.982, 6.743], [7.509, 0.26, 10.534], [5.678, 6.208, 9.478], [1.502, 1.822, 14.367], [9.264, 9.726, 7.017], [7.37, 4.227, 11.87], [5.236, 8.215, 12.996], [1.624, 3.633, 6.843], [2.809, 0.848, 12.246], [2.0, 2.114, 12.845], [5.227, 0.574, 5.581], [5.78, 8.047, 18.133], [0.638, 4.596, 5.978], [2.907, 3.401, 12.707], [5.017, 7.252, 7.194], [3.691, 3.104, 16.151], [7.111, 1.284, 11.748], [9.304, 4.631, 7.871], [4.519, 5.859, 5.045], [5.155, 7.275, 5.568], [0.322, 10.137, 7.062], [8.707, 8.451, 13.428], [5.573, 0.929, 12.195], [6.736, 7.377, 5.184], [0.313, 10.017, 13.345], [4.384, 8.617, 5.146], [4.37, 9.854, 7.693], [0.491, 7.544, 12.668], [9.787, 3.638, 10.313], [10.213, 3.695, 11.861], [8.979, 3.137, 5.721], [4.688, 7.289, 14.208], [10.008, 3.449, 8.756], [3.894, 0.287, 19.8], [0.566, 4.982, 12.267], [3.839, 3.116, 22.254], [2.044, 6.785, 19.598], [9.082, 1.705, 21.768], [3.841, 1.744, 23.728], [2.092, 4.234, 21.952], [7.303, 0.38, 19.945], [0.34, 3.119, 22.249], [7.217, 2.9, 20.015], [5.498, 1.547, 19.681], [0.309, 5.56, 19.971], [5.587, 1.705, 21.768], [3.837, 7.004, 23.699], [2.308, 0.186, 17.882], [0.27, 8.087, 20.058], [0.238, 8.098, 16.174], [2.094, 9.491, 21.94], [5.661, 6.664, 19.67], [1.936, 5.375, 18.011], [7.339, 4.564, 23.772], [4.04, 5.648, 16.174], [3.836, 4.562, 23.774], [0.342, 8.374, 22.22], [5.587, 5.712, 23.338], [9.088, 4.231, 21.957], [4.04, 8.44, 16.439], [3.845, 9.8, 23.758], [9.092, 0.449, 23.346], [0.299, 9.568, 17.794], [5.587, 4.232, 21.962], [0.341, 4.564, 23.767], [7.342, 8.37, 22.224], [3.798, 4.479, 17.821], [0.338, 7.004, 23.692], [5.585, 6.959, 21.746], [3.772, 2.807, 20.137], [9.159, 6.816, 19.639], [5.596, 9.488, 21.943], [2.092, 6.964, 21.742], [2.039, 8.252, 18.211], [6.307, 9.243, 13.637], [7.336, 1.746, 23.729], [0.344, 9.802, 23.758], [0.341, 1.745, 23.719], [9.156, 1.431, 19.644], [3.843, 8.371, 22.222], [7.336, 7.004, 23.7], [9.125, 6.808, 16.202], [3.912, 8.109, 20.019], [7.391, 5.51, 15.834], [5.321, 2.917, 18.138], [9.083, 6.96, 21.742], [7.346, 9.801, 23.763], [9.389, 5.504, 17.766], [3.866, 5.644, 19.59], [0.412, 0.358, 19.571], [2.091, 5.712, 23.33], [1.885, 2.768, 17.992], [7.337, 3.118, 22.255], [0.441, 2.842, 20.158], [7.347, 9.499, 18.511], [9.089, 5.712, 23.333], [5.731, 5.47, 17.916], [7.466, 5.612, 19.721], [5.594, 0.45, 23.347], [2.095, 1.708, 21.766], [0.363, 4.15, 18.566], [9.092, 9.489, 21.941], [2.095, 0.45, 23.344], [9.426, 2.841, 15.006], [2.161, 1.487, 19.66], [3.836, 9.302, 18.32], [8.977, 10.586, 18.066], [7.38, 8.163, 20.108], [9.188, 2.974, 18.345], [4.164, 4.636, 14.0], [7.414, 8.106, 10.267], [9.915, 5.93, 14.554], [2.225, 1.522, 16.246], [8.235, 1.205, 12.892], [9.761, 1.023, 14.403], [8.791, 3.9, 12.647], [7.67, 3.781, 14.799], [0.455, 0.32, 16.173], [5.501, 7.011, 16.291], [5.383, 1.857, 16.231], [7.332, 4.015, 18.286], [5.714, 0.224, 17.871], [8.217, 10.435, 15.21], [6.482, 4.67, 13.128], [2.27, 8.345, 14.943], [4.213, 0.416, 10.078], [5.873, 2.725, 14.549], [3.845, 0.574, 15.694], [6.976, 2.83, 11.155], [0.496, 2.316, 12.174]]}, "run_times": ["melt and quench of 2 cells with the learned potential PET-MAD, 64 runs (167 atoms): 2,457 to 5,868 s each on 4 vCPUs (AMD EPYC, Intel Xeon).", "r²SCAN relaxation, 128 runs (167 atoms): 83 to 925 s each on 16 vCPUs (AMD EPYC, Intel Xeon).", "HSE06 single point, 4 runs (167 atoms): 431 to 597 s each on 16 vCPUs (AMD EPYC)."]}